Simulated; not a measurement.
{"series": "The ions of TaClBrₙ, in the gas", "what_changes": "the number of Br ligands, n", "about": "These values are gathered from the members' own records, and the series may have further members that aren't given here. A pair of members is compared in the methods that have both. The methods disagree on it if two put it in opposite orders, each by more than any stated margin, and it's otherwise too close to tell if one is within that margin. Signs are counted likewise. A percentage is null where the mean size is within the margin. Agreement between methods doesn't show that they're right.", "quantities": [{"quantity": "the vertical ionisation energy, in eV", "methods_and_checks": ["Single points in PySCF, in a triple-zeta basis with diffuse functions (quadruple zeta for CCSD(T)), on ωB97X-D3(BJ) structures, with a shared spin–orbit shift and, unless the value is vertical, zero-point energy. A member may never have been made. The check that follows covers only the members that are marked as within it. On 24 measured vertical ionisation energies of transition metals' compounds (d⁰ and d¹⁰ halides and oxides, metallocenes and two carbonyls), ωB97M-V is off by a mean of 0.22 eV (2.3%), which passes the limit of 5% that was set beforehand, as do its trends."], "members": [{"member": "TaCl", "note": "The methods disagree on the spin of TaCl: the quintet is lower in PBE0-D3(BJ) and r²SCAN-D4, by up to 0.22 eV. The relaxed TaCl is taken as the triplet in every method. The spin–orbit shift, which is only rough for a transition metal's ions, is 0.34 eV for this value. Its own record has more doubts.", "ωB97M-V": 7.68, "PBE0-D3(BJ)": 7.36, "r²SCAN-D4": 7.24, "B2GP-PLYP-D3(BJ)": 7.49, "CCSD(T)": 7.63}, {"member": "TaClBr", "note": "The methods disagree on the spin of TaClBr: the doublet is lower in ωB97M-V, by up to 0.02 eV. The relaxed TaClBr is taken as the quartet in every method.", "ωB97M-V": 8.0, "PBE0-D3(BJ)": 8.02, "r²SCAN-D4": 7.96, "B2GP-PLYP-D3(BJ)": 7.89, "CCSD(T)": 7.99}, {"member": "TaClBr2", "note": "The methods disagree on the spin of TaClBr2: the singlet is lower in ωB97M-V, by up to 0.02 eV. The relaxed TaClBr2 is taken as the triplet in every method.", "ωB97M-V": 7.67, "PBE0-D3(BJ)": 7.58, "r²SCAN-D4": 7.46, "B2GP-PLYP-D3(BJ)": 7.42, "CCSD(T)": 7.5}, {"member": "TaClBr3", "ωB97M-V": 7.46, "PBE0-D3(BJ)": 7.27, "r²SCAN-D4": 7.12, "B2GP-PLYP-D3(BJ)": 7.06, "CCSD(T)": 7.18}, {"member": "TaClBr4", "ωB97M-V": 10.23, "PBE0-D3(BJ)": 9.91, "r²SCAN-D4": 9.68, "B2GP-PLYP-D3(BJ)": 10.12, "CCSD(T)": 10.19}], "agreement": {"margin": 0.05, "all methods": {"on_each_member's_sign": {"agree": 5, "disagree": 0}, "on_each_pair's_order": {"agree": 9, "disagree": 1}}, "PBE0-D3(BJ) against ωB97M-V": {"on_each_member's_sign": {"agree": 5, "disagree": 0}, "on_each_pair's_order": {"agree": 9, "disagree": 0, "too_close_to_tell": 1}, "mean_difference": -0.18, "mean_absolute_difference_as_percent_of_the_mean_size": 2.3, "mean_absolute_difference_in_changes_between_members_as_percent_of_their_mean_size": 15.5}, "r²SCAN-D4 against ωB97M-V": {"on_each_member's_sign": {"agree": 5, "disagree": 0}, "on_each_pair's_order": {"agree": 9, "disagree": 0, "too_close_to_tell": 1}, "mean_difference": -0.316, "mean_absolute_difference_as_percent_of_the_mean_size": 3.8, "mean_absolute_difference_in_changes_between_members_as_percent_of_their_mean_size": 21.3}, "B2GP-PLYP-D3(BJ) against ωB97M-V": {"on_each_member's_sign": {"agree": 5, "disagree": 0}, "on_each_pair's_order": {"agree": 9, "disagree": 0, "too_close_to_tell": 1}, "mean_difference": -0.212, "mean_absolute_difference_as_percent_of_the_mean_size": 2.6, "mean_absolute_difference_in_changes_between_members_as_percent_of_their_mean_size": 12.3}, "CCSD(T) against ωB97M-V": {"on_each_member's_sign": {"agree": 5, "disagree": 0}, "on_each_pair's_order": {"agree": 9, "disagree": 0, "too_close_to_tell": 1}, "mean_difference": -0.11, "mean_absolute_difference_as_percent_of_the_mean_size": 1.3, "mean_absolute_difference_in_changes_between_members_as_percent_of_their_mean_size": 11.4}}}, {"quantity": "the adiabatic ionisation energy, in eV", "methods_and_checks": ["Single points in PySCF, in a triple-zeta basis with diffuse functions (quadruple zeta for CCSD(T)), on ωB97X-D3(BJ) structures, with a shared spin–orbit shift and, unless the value is vertical, zero-point energy. A member may never have been made. Each ion has the lowest form that any start reached. Other isomers weren't searched for, and may lie lower. The check that follows covers only the members that are marked as within it. On 23 measured adiabatic ionisation energies of transition metals' compounds (small oxides, carbonyls, Cp compounds and three monofluorides), ωB97M-V is off by a mean of 0.22 eV (2.9%), which passes the limit of 5% that was set beforehand, as do its trends."], "members": [{"member": "TaCl", "note": "The methods disagree on the spin of TaCl: the quintet is lower in PBE0-D3(BJ) and r²SCAN-D4, by up to 0.22 eV. The relaxed TaCl is taken as the triplet in every method. The spin–orbit shift, which is only rough for a transition metal's ions, is 0.35 eV for this value. Its own record has more doubts.", "ωB97M-V": 7.61, "PBE0-D3(BJ)": 7.27, "r²SCAN-D4": 7.16, "B2GP-PLYP-D3(BJ)": 7.42, "CCSD(T)": 7.55}, {"member": "TaClBr", "note": "The methods disagree on the spin of TaClBr: the doublet is lower in ωB97M-V, by up to 0.02 eV. The relaxed TaClBr is taken as the quartet in every method.", "ωB97M-V": 7.65, "PBE0-D3(BJ)": 7.67, "r²SCAN-D4": 7.6, "B2GP-PLYP-D3(BJ)": 7.6, "CCSD(T)": 7.74}, {"member": "TaClBr2", "note": "The methods disagree on the spin of TaClBr2: the singlet is lower in ωB97M-V, by up to 0.02 eV. The relaxed TaClBr2 is taken as the triplet in every method.", "ωB97M-V": 7.4, "PBE0-D3(BJ)": 7.32, "r²SCAN-D4": 7.22, "B2GP-PLYP-D3(BJ)": 7.2, "CCSD(T)": 7.3}, {"member": "TaClBr3", "ωB97M-V": 7.11, "PBE0-D3(BJ)": 6.94, "r²SCAN-D4": 6.82, "B2GP-PLYP-D3(BJ)": 6.78, "CCSD(T)": 6.94}, {"member": "TaClBr4", "note": "TaClBr4⁺ has 1 new Br–Br contact at a bonding distance (2.76 Å). So this value isn't comparable with an intact ion's.", "ωB97M-V": 9.36, "PBE0-D3(BJ)": 9.21, "r²SCAN-D4": 9.2, "B2GP-PLYP-D3(BJ)": 9.3, "CCSD(T)": 9.38}], "agreement": {"margin": 0.05, "all methods": {"on_each_member's_sign": {"agree": 5, "disagree": 0}, "on_each_pair's_order": {"agree": 8, "disagree": 1, "too_close_to_tell": 1}}, "PBE0-D3(BJ) against ωB97M-V": {"on_each_member's_sign": {"agree": 5, "disagree": 0}, "on_each_pair's_order": {"agree": 8, "disagree": 0, "too_close_to_tell": 2}, "mean_difference": -0.144, "mean_absolute_difference_as_percent_of_the_mean_size": 1.9, "mean_absolute_difference_in_changes_between_members_as_percent_of_their_mean_size": 17.1}, "r²SCAN-D4 against ωB97M-V": {"on_each_member's_sign": {"agree": 5, "disagree": 0}, "on_each_pair's_order": {"agree": 8, "disagree": 1, "too_close_to_tell": 1}, "mean_difference": -0.226, "mean_absolute_difference_as_percent_of_the_mean_size": 2.9, "mean_absolute_difference_in_changes_between_members_as_percent_of_their_mean_size": 19.6}, "B2GP-PLYP-D3(BJ) against ωB97M-V": {"on_each_member's_sign": {"agree": 5, "disagree": 0}, "on_each_pair's_order": {"agree": 9, "disagree": 0, "too_close_to_tell": 1}, "mean_difference": -0.166, "mean_absolute_difference_as_percent_of_the_mean_size": 2.1, "mean_absolute_difference_in_changes_between_members_as_percent_of_their_mean_size": 14.7}, "CCSD(T) against ωB97M-V": {"on_each_member's_sign": {"agree": 5, "disagree": 0}, "on_each_pair's_order": {"agree": 9, "disagree": 0, "too_close_to_tell": 1}, "mean_difference": -0.044, "mean_absolute_difference_as_percent_of_the_mean_size": 1.1, "mean_absolute_difference_in_changes_between_members_as_percent_of_their_mean_size": 13.5}}}, {"quantity": "the adiabatic electron affinity, in eV", "methods_and_checks": ["Single points in PySCF, in a triple-zeta basis with diffuse functions (quadruple zeta for CCSD(T)), on ωB97X-D3(BJ) structures, with a shared spin–orbit shift and, unless the value is vertical, zero-point energy. A member may never have been made. Each ion has the lowest form that any start reached. Other isomers weren't searched for, and may lie lower. The check that follows covers only the members that are marked as within it. On 36 measured adiabatic electron affinities of transition metals' compounds (mostly oxides and carbonyls, with only two halides), ωB97M-V is off by a mean of 0.20 eV (9.8%), which passes the limit of 12% that was set beforehand, as do its trends."], "members": [{"member": "TaCl", "note": "The methods disagree on the spin of TaCl: the quintet is lower in PBE0-D3(BJ) and r²SCAN-D4, by up to 0.22 eV. The relaxed TaCl is taken as the triplet in every method. In the reference determinant of B2GP-PLYP-D3(BJ), TaCl is a mixture of spins (⟨S²⟩ is 2.36, against 2.00 for a pure triplet), which makes B2GP-PLYP-D3(BJ) less sure.", "ωB97M-V": 1.12, "PBE0-D3(BJ)": 1.23, "r²SCAN-D4": 1.26, "B2GP-PLYP-D3(BJ)": 1.16, "CCSD(T)": 1.15}, {"member": "TaClBr", "note": "The methods disagree on the spin of TaClBr: the doublet is lower in ωB97M-V, by up to 0.02 eV. The relaxed TaClBr is taken as the quartet in every method. The methods disagree on the spin of TaClBr⁻: the singlet is lower in r²SCAN-D4, by up to 0.09 eV. The relaxed TaClBr⁻ is taken as the triplet in every method.", "ωB97M-V": 1.73, "PBE0-D3(BJ)": 1.37, "r²SCAN-D4": 1.23, "B2GP-PLYP-D3(BJ)": 1.59, "CCSD(T)": 1.63}, {"member": "TaClBr2", "note": "The methods disagree on the spin of TaClBr2: the singlet is lower in ωB97M-V, by up to 0.02 eV. The relaxed TaClBr2 is taken as the triplet in every method.", "ωB97M-V": 1.61, "PBE0-D3(BJ)": 1.61, "r²SCAN-D4": 1.54, "B2GP-PLYP-D3(BJ)": 1.5, "CCSD(T)": 1.61}, {"member": "TaClBr3", "ωB97M-V": 2.15, "PBE0-D3(BJ)": 2.0, "r²SCAN-D4": 1.92, "B2GP-PLYP-D3(BJ)": 1.92, "CCSD(T)": 2.05}, {"member": "TaClBr4", "ωB97M-V": 2.96, "PBE0-D3(BJ)": 2.69, "r²SCAN-D4": 2.54, "B2GP-PLYP-D3(BJ)": 2.6, "CCSD(T)": 2.8}], "agreement": {"margin": 0.05, "all methods": {"on_each_member's_sign": {"agree": 5, "disagree": 0}, "on_each_pair's_order": {"agree": 8, "disagree": 1, "too_close_to_tell": 1}}, "PBE0-D3(BJ) against ωB97M-V": {"on_each_member's_sign": {"agree": 5, "disagree": 0}, "on_each_pair's_order": {"agree": 9, "disagree": 1}, "mean_difference": -0.134, "mean_absolute_difference_as_percent_of_the_mean_size": 9.3, "mean_absolute_difference_in_changes_between_members_as_percent_of_their_mean_size": 28.7}, "r²SCAN-D4 against ωB97M-V": {"on_each_member's_sign": {"agree": 5, "disagree": 0}, "on_each_pair's_order": {"agree": 8, "disagree": 1, "too_close_to_tell": 1}, "mean_difference": -0.216, "mean_absolute_difference_as_percent_of_the_mean_size": 14.2, "mean_absolute_difference_in_changes_between_members_as_percent_of_their_mean_size": 38.6}, "B2GP-PLYP-D3(BJ) against ωB97M-V": {"on_each_member's_sign": {"agree": 5, "disagree": 0}, "on_each_pair's_order": {"agree": 10, "disagree": 0}, "mean_difference": -0.16, "mean_absolute_difference_as_percent_of_the_mean_size": 9.2, "mean_absolute_difference_in_changes_between_members_as_percent_of_their_mean_size": 21.8}, "CCSD(T) against ωB97M-V": {"on_each_member's_sign": {"agree": 5, "disagree": 0}, "on_each_pair's_order": {"agree": 9, "disagree": 0, "too_close_to_tell": 1}, "mean_difference": -0.066, "mean_absolute_difference_as_percent_of_the_mean_size": 4.1, "mean_absolute_difference_in_changes_between_members_as_percent_of_their_mean_size": 11.4}}}, {"quantity": "the peak of the total cross section for ionisation by electrons, in Å²", "methods_and_checks": ["The binary-encounter-Bethe (BEB) model, on PySCF's Hartree–Fock orbitals with its threshold moved to DFT's ionisation energy, or on G₀W₀'s levels from ωB97X-D3(BJ). Both have core potentials beyond Ne. On 1 measured peak cross section of a transition metal's compound, BEB on Hartree–Fock's levels is off by 0.30 Å² (2.0%), but that is too few to judge."], "members": [{"member": "TaCl", "note": "The methods disagree on the spin of TaCl: the quintet is lower in PBE0-D3(BJ) and r²SCAN-D4, by up to 0.22 eV. The relaxed TaCl is taken as the triplet in every method. In the reference determinant of B2GP-PLYP-D3(BJ), TaCl is a mixture of spins (⟨S²⟩ is 2.36, against 2.00 for a pure triplet), which makes B2GP-PLYP-D3(BJ) less sure.", "BEB on Hartree–Fock's levels": 8.63, "BEB on G₀W₀'s levels": 10.4}, {"member": "TaClBr", "note": "The methods disagree on the spin of TaClBr: the doublet is lower in ωB97M-V, by up to 0.02 eV. The relaxed TaClBr is taken as the quartet in every method.", "BEB on Hartree–Fock's levels": 12.4, "BEB on G₀W₀'s levels": 13.4}, {"member": "TaClBr2", "note": "The methods disagree on the spin of TaClBr2: the singlet is lower in ωB97M-V, by up to 0.02 eV. The relaxed TaClBr2 is taken as the triplet in every method.", "BEB on Hartree–Fock's levels": 15.1, "BEB on G₀W₀'s levels": 17.1}, {"member": "TaClBr3", "BEB on Hartree–Fock's levels": 18.2, "BEB on G₀W₀'s levels": 20.8}, {"member": "TaClBr4", "BEB on Hartree–Fock's levels": 21.7, "BEB on G₀W₀'s levels": 24.9}], "agreement": {"BEB on G₀W₀'s levels against BEB on Hartree–Fock's levels": {"on_each_member's_sign": {"agree": 5, "disagree": 0}, "on_each_pair's_order": {"agree": 10, "disagree": 0}, "mean_difference": 2.11, "mean_absolute_difference_as_percent_of_the_mean_size": 13.9, "mean_absolute_difference_in_changes_between_members_as_percent_of_their_mean_size": 16.4}}}, {"quantity": "the mean static electronic polarisability, in Å³", "methods_and_checks": ["ωB97M-V without its VV10 term, in PySCF, with all electrons in x2c-TZVPPall and diffuse functions. The polarisability is the electronic part alone, from the dipole in small static fields. The check that follows covers only the members that are marked as within it. On 16 measured polarisabilities (of hydrides, halides, three metallocenes and OsO4), ωB97M-V is off by a mean of 0.31 Å³ (3.6%), which passes the limit of 6% that was set beforehand, as do its trends."], "members": [{"member": "TaCl", "note": "The methods disagree on the spin of TaCl: the quintet is lower in PBE0-D3(BJ) and r²SCAN-D4, by up to 0.22 eV. The relaxed TaCl is taken as the triplet in every method. In the reference determinant of B2GP-PLYP-D3(BJ), TaCl is a mixture of spins (⟨S²⟩ is 2.36, against 2.00 for a pure triplet), which makes B2GP-PLYP-D3(BJ) less sure.", "ωB97M-V": 13.2}, {"member": "TaClBr", "note": "The methods disagree on the spin of TaClBr: the doublet is lower in ωB97M-V, by up to 0.02 eV. The relaxed TaClBr is taken as the quartet in every method.", "ωB97M-V": 12.2}, {"member": "TaClBr2", "note": "The methods disagree on the spin of TaClBr2: the singlet is lower in ωB97M-V, by up to 0.02 eV. The relaxed TaClBr2 is taken as the triplet in every method.", "ωB97M-V": 15.6}, {"member": "TaClBr3", "ωB97M-V": 18.4}, {"member": "TaClBr4", "ωB97M-V": 21.9}]}]}